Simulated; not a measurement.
{"formula": "PdAuO2", "space_group": "C2/m", "property": "Bader charges", "method": {"name": "r²SCAN, with Bader's analysis of the density", "program": "our DFT code", "known_error": "In our tests on over 100 crystals, our DFT code's and VASP's mean charges of an element differed by 0.01 e in the median, and by about 0.3 e at most, in perchlorates, where our DFT code's match a calculation with all the electrons."}, "notes": ["Sites are numbered by element in the order of the structure's list, and are given only where an element's atoms differ by 0.05 e or more.", "A Bader charge is not an oxidation state: in a salt it's usually smaller, and in an alloy it also counts how the atoms share the space.", "Our own script averages the atoms' charges, and gives any maximum of the density on a bond between two like atoms of a non-metal or metalloid to those atoms.", "Electrons between the atoms, as in an electride, count as an atom's unless the density has a maximum there.", "The values leave out spin–orbit coupling."], "caution": "The crystal's structure or ground state is in some doubt; see the notes after the results.", "structure": {"cell": {"a": 12.44, "b": 3.043, "c": 6.188, "beta": 108.71}, "sites": [["Pd", "2a", 0, 0, 0], ["Pd", "2d", 0, 0.5, 0.5], ["Au", "4i", 0.2331, 0, 0.7858], ["O", "4i", 0.0601, 0, 0.7252], ["O", "4i", 0.4003, 0, 0.8366]], "relaxed_in": "r²SCAN", "starting_structure": "a calculated one from the Materials Project"}, "values": {"mean_charges_e": {"Pd": 1.22, "Au": 0.5, "O": -0.86}, "charges_of_unlike_sites_e": {"Pd1": 1.44, "Pd2": 1.0}, "mean_basin_volumes_Å3": {"Pd": 13.3, "Au": 21.6, "O": 10.3}}, "ground_state": {"method": "r²SCAN", "program": "our DFT code", "energy_above_hull_meV_per_atom": 41, "magnetic_order": "none"}, "notes_on_the_results": {"notes": ["The remaining notes are on the crystal's structure and ground state.", "Learned potentials relaxed some other structures of this formula and put them higher, and DFT didn't calculate them, so one may still be lower.", "The ground state's bands, in r²SCAN, touch or overlap only slightly, and that functional can close a real gap.", "Spin–orbit coupling takes the ground state's density of states at the Fermi level from 0.10 to 0.13 per eV per atom."]}, "run_times": {"this_property": ["Our DFT code, r²SCAN single point with Bader charges (8 atoms, 864 k-points): 10 s on 16 vCPUs (AMD EPYC)."]}}